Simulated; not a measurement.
{"material": "NbB on GaN(000-1)", "family": "contacts to nitride semiconductors", "design": {"semiconductor": "GaN", "face": "(000-1)", "contact": "NbB"}, "name": "NbB on GaN(000-1)", "semiconductor": "GaN", "semiconductor_face": "(000-1)", "contact": "NbB", "contact_structure": "relaxed from COD 1511254", "contact_space_group": "Cmcm", "spin": "none, so any magnetic order is left out", "terminating_element": null, "segregated_element": null, "method": "Periodic cells of alternating semiconductor and contact, each with two interfaces and its own orientation of the contact, which takes the strain. The learned potential PET-MAD chose each cell's endings and arrangement. Our DFT code then relaxed all but the semiconductor's middle in r²SCAN (PAW, 480 eV). A barrier joins r²SCAN's Fermi level to the bulk's HSE06 band edges through the electrostatic potential in that middle, with spin–orbit coupling in the valence edge. It is the named face's, and the interface energy is the mean of that face's and the opposite one's. The interface energy is against the bulk semiconductor and the strained contact, whose strain energy is the learned potential's, at the chemical potentials given, which are in the middle of any range that is left free, and against the pure element for any added atoms. That with no reservoir has each cell at the potentials that favour it least, of those that the two crystals allow. A relaxation has settled once its forces are under 0.12 eV/Å and the next step promises under 0.03 eV, or once they are under 0.35 eV/Å and two steps have gained under 0.03 eV.", "check_against_measurements": {"summary": "This method failed its comparison with measurements on such contacts. Against published electron barriers of 13 contacts on GaN and AlN, it was 1.16 eV off (root mean square), though studies of n-type and p-type layers differ by more than that among themselves. Within one study, the difference between two contacts was 1.00 eV off, which is worse than the 0.42 eV of predicting none. AlGaN₂, BN, most compounds and interface energies are unchecked. That comparison came before the search was made to favour stoichiometric faces, and a rerun of most of its cases was still worse than predicting none. The calculated gaps of GaN and AlN are 3.15 and 5.61 eV, against a measured 3.43 (Liu et al., MRS Proceedings) and 6.02 (Physical Review B 82, 075208, 2010). So these values are this method's, and aren't known to be a real contact's.", "properties": {}}, "notes": ["with one cell, the barrier is that of the arrangement found, and another search could give a different one", "on this polar face the barrier is rough, as the potential's slope in the semiconductor's middle is followed in a straight line to the face", "every interface is clean and at 0 K; the search lets the outer 3 to 4 Å of each crystal mix, which for a reactive metal can take up most or all of the contact, as that may be only 11 Å thick", "the search is short and can miss the lowest arrangement, and the barriers have no image lowering or band bending", "the k-mesh is shifted to leave out the zone's centre, so states at a band's very edge aren't sampled; a negative barrier means that the Fermi level lies in the band, and its size is rough", "VASP supplied the band edges' small steps from the k-mesh to the true extrema, and the spin–orbit shift", "in choosing the cells, any more or less N than a stoichiometric face has was priced at whichever end of the semiconductor's range of chemical potentials favours it least", "the search could add or remove outer atoms, so the element that meets the contact needn't be the one that usually ends this face"], "caution": "Some of these results are doubtful; see the notes after them.", "electron_barrier_eV": 0.16, "hole_barrier_eV": 3.0, "hse06_band_gap_eV": 3.15, "interface_energy_J_per_m2": 1.31, "interface_energy_with_no_reservoir_J_per_m2": 2.58, "values_are": "means over the cells", "cells_without_a_result": 0, "barrier_standard_error_eV": 0.27, "barrier_standard_error_is": "from the 0.27 eV by which such a contact's cells usually scatter", "chemical_potentials_against_the_elements_eV": {"Ga": -0.65, "N": -0.65, "Nb": -0.85, "B": -0.85}, "cells": [{"contact_face": "(021)", "contact_strains_percent": [2.3, -3.3], "area_angstrom2": 70.4, "formula": "B41Ga64N72Nb48", "electron_barrier_eV": 0.16, "hole_barrier_eV": 3.0, "interface_energy_J_per_m2": 1.31, "rough_electron_barrier_at_the_opposite_face_eV": 0.76, "k_mesh": [4, 2, 1], "largest_force_eV_per_angstrom": 0.1, "relaxation_settled": true, "thickest_mixed_layer_angstrom": 0.1, "contact_atoms": 89, "contact_atoms_over_3.6_angstrom_from_the_semiconductors": 60, "structure_from_the_learned_potential": {"lattice_angstrom": [[6.377, 0.0, 0.0], [0.0, 11.045, 0.0], [-3.183, 0.226, 36.836]], "species": ["Nb", "Nb", "Nb", "Nb", "Nb", "Nb", "Nb", "Nb", "B", "B", "B", "B", "B", "B", "B", "B", "Nb", "Nb", "Nb", "Nb", "Nb", "Nb", "Nb", "Nb", "N", "N", "B", "N", "N", "N", "N", "N", "N", "Ga", "Ga", "Ga", "Ga", "Ga", "Ga", "N", "Ga", "Ga", "N", "N", "N", "N", "N", "N", "N", "Ga", "Ga", "Ga", "Ga", "Ga", "Ga", "Ga", "Ga", "N", "N", "N", "N", "N", "N", "N", "N", "Ga", "Ga", "Ga", "Ga", "Ga", "Ga", "Ga", "Ga", "N", "N", "N", "N", "N", "N", "N", "N", "Ga", "Ga", "Ga", "Ga", "Ga", "Ga", "Ga", "Ga", "N", "N", "N", "N", "N", "N", "N", "N", "Ga", "Ga", "Ga", "Ga", "Ga", "Ga", "Ga", "Ga", "N", "N", "N", "N", "N", "N", "N", "N", "Ga", "Ga", "Ga", "Ga", "Ga", "Ga", "Ga", "Ga", "N", "N", "N", "N", "N", "N", "N", "N", "Ga", "Ga", "Ga", "Ga", "Ga", "Ga", "Ga", "Ga", "N", "N", "N", "N", "N", "N", "N", "N", "Ga", "Ga", "Ga", "Ga", "Ga", "Ga", "Ga", "Ga", "N", "N", "N", "N", "N", "N", "N", "N", "Nb", "Nb", "Nb", "Nb", "Nb", "Nb", "Nb", "Nb", "B", "B", "B", "B", "B", "B", "B", "B", "Nb", "Nb", "Nb", "Nb", "Nb", "Nb", "Nb", "Nb", "B", "B", "B", "B", "B", "B", "B", "B", "Nb", "Nb", "Nb", "Nb", "Nb", "Nb", "Nb", "Nb", "B", "B", "B", "B", "B", "B", "B", "B", "Nb", "Nb", "Nb", "Nb", "Nb", "Nb", "Nb", "Nb", "B", "B", "B", "B", "B", "B", "B", "B"], "cartesian_positions_angstrom": [[4.783, 3.296, -13.944], [1.594, 3.296, -13.942], [6.367, 8.834, -13.923], [3.196, 8.834, -13.921], [3.184, 5.762, -13.679], [0.002, 5.762, -13.678], [1.594, 0.248, -13.671], [4.783, 0.25, -13.659], [1.592, 7.387, -12.93], [4.781, 7.36, -12.908], [3.183, 1.839, -12.86], [0.007, 1.839, -12.86], [0.01, 3.655, -12.288], [3.183, 3.655, -12.287], [1.592, 9.149, -12.284], [4.782, 9.146, -12.227], [4.782, 5.151, -11.333], [1.593, 5.13, -11.325], [0.001, 10.744, -11.229], [3.184, 10.742, -11.228], [4.786, 2.272, -11.171], [1.597, 2.252, -11.161], [3.174, 7.662, -11.134], [0.012, 7.663, -11.133], [6.375, 3.737, -10.583], [3.19, 3.737, -10.583], [4.781, 9.206, -10.403], [1.594, 0.559, -10.055], [1.592, 6.714, -10.036], [4.781, 0.694, -10.019], [4.78, 6.615, -10.0], [6.103, 9.224, -9.795], [3.459, 9.224, -9.795], [1.594, 0.826, -8.145], [1.595, 6.496, -8.139], [4.782, 0.846, -8.11], [4.783, 6.487, -8.104], [6.365, 9.202, -7.933], [3.203, 9.202, -7.932], [1.594, 2.75, -7.651], [3.188, 3.701, -8.159], [0.0, 3.701, -8.159], [4.782, 2.768, -7.623], [3.18, 5.511, -7.541], [0.008, 5.511, -7.541], [0.002, 0.022, -7.403], [3.185, 0.022, -7.403], [1.595, 8.282, -7.395], [4.783, 8.255, -7.331], [0.004, 5.518, -5.538], [1.595, 8.277, -5.454], [0.002, 0.015, -5.467], [1.595, 2.756, -5.556], [3.186, 5.518, -5.538], [4.784, 8.267, -5.423], [3.188, 0.015, -5.467], [4.783, 2.763, -5.551], [4.783, 6.406, -4.879], [6.38, 9.212, -4.854], [4.783, 0.945, -4.88], [6.381, 3.672, -4.93], [1.594, 6.421, -4.888], [3.185, 9.212, -4.854], [1.594, 0.944, -4.878], [3.185, 3.672, -4.93], [4.783, 6.443, -2.917], [6.377, 9.204, -2.917], [4.783, 0.92, -2.917], [6.377, 3.682, -2.917], [1.594, 6.443, -2.917], [3.188, 9.204, -2.917], [1.594, 0.92, -2.917], [3.188, 3.682, -2.917], [0.0, 5.522, -2.277], [1.594, 8.284, -2.277], [0.0, 0.0, -2.277], [1.594, 2.761, -2.277], [3.188, 5.522, -2.277], [4.783, 8.284, -2.277], [3.188, 0.0, -2.277], [4.783, 2.761, -2.277], [0.0, 5.522, -0.32], [1.594, 8.284, -0.32], [0.0, 0.0, -0.32], [1.594, 2.761, -0.32], [3.188, 5.522, -0.32], [4.783, 8.284, -0.32], [3.188, 0.0, -0.32], [4.783, 2.761, -0.32], [4.783, 6.443, 0.32], [6.377, 9.204, 0.32], [4.783, 0.92, 0.32], [6.377, 3.682, 0.32], [1.594, 6.443, 0.32], [3.188, 9.204, 0.32], [1.594, 0.92, 0.32], [3.188, 3.682, 0.32], [4.783, 6.443, 2.277], [6.377, 9.204, 2.277], [4.783, 0.92, 2.277], [6.377, 3.682, 2.277], [1.594, 6.443, 2.277], [3.188, 9.204, 2.277], [1.594, 0.92, 2.277], [3.188, 3.682, 2.277], [0.0, 5.522, 2.917], [1.594, 8.284, 2.917], [0.0, 0.0, 2.917], [1.594, 2.761, 2.917], [3.188, 5.522, 2.917], [4.783, 8.284, 2.917], [3.188, 0.0, 2.917], [4.783, 2.761, 2.917], [0.001, 5.529, 4.86], [1.595, 8.28, 4.859], [0.001, 0.003, 4.854], [1.595, 2.767, 4.852], [3.19, 5.529, 4.86], [4.784, 8.28, 4.859], [3.19, 0.003, 4.854], [4.784, 2.767, 4.852], [4.783, 6.438, 5.534], [6.377, 9.207, 5.505], [4.783, 0.93, 5.51], [6.377, 3.683, 5.517], [1.595, 6.438, 5.534], [3.189, 9.207, 5.505], [1.595, 0.93, 5.51], [3.189, 3.683, 5.517], [4.784, 0.938, 7.435], [1.595, 0.938, 7.435], [6.377, 3.697, 7.442], [3.189, 3.697, 7.442], [3.189, 9.205, 7.433], [6.377, 9.205, 7.433], [4.783, 6.43, 7.479], [1.595, 6.43, 7.479], [3.189, 0.02, 8.083], [0.0, 0.02, 8.083], [1.594, 8.284, 8.091], [4.783, 8.284, 8.091], [1.594, 2.786, 8.124], [4.782, 2.786, 8.124], [3.188, 5.498, 8.157], [0.0, 5.498, 8.157], [3.191, 11.04, 9.994], [0.002, 11.04, 9.994], [1.597, 8.303, 10.012], [4.785, 8.303, 10.012], [1.596, 2.736, 10.029], [4.785, 2.736, 10.029], [3.191, 5.47, 10.094], [0.002, 5.47, 10.094], [3.19, 9.231, 10.631], [0.002, 9.231, 10.631], [4.784, 6.421, 10.648], [1.596, 6.421, 10.648], [4.785, 0.953, 10.735], [1.597, 0.953, 10.735], [3.189, 3.604, 10.95], [0.001, 3.604, 10.95], [6.38, 1.351, 12.487], [3.192, 1.351, 12.487], [1.598, 6.829, 12.664], [4.787, 6.829, 12.664], [3.193, 9.332, 12.717], [6.381, 9.332, 12.717], [1.603, 3.939, 12.755], [4.792, 3.939, 12.755], [4.783, 10.957, 13.633], [1.595, 10.957, 13.633], [6.38, 5.458, 13.737], [3.192, 5.458, 13.737], [4.785, 1.726, 14.265], [1.596, 1.726, 14.265], [3.192, 7.233, 14.381], [0.004, 7.233, 14.381], [3.191, 3.308, 15.108], [6.38, 3.308, 15.108], [1.597, 8.844, 15.164], [4.785, 8.844, 15.165], [3.19, 0.279, 15.342], [6.378, 0.279, 15.342], [1.597, 5.78, 15.435], [4.786, 5.78, 15.435], [1.596, 1.86, 16.187], [4.784, 1.86, 16.187], [3.19, 7.383, 16.25], [6.379, 7.383, 16.25], [1.597, 3.632, 16.903], [4.786, 3.632, 16.903], [3.192, 9.167, 16.93], [6.38, 9.167, 16.93], [1.598, 10.757, 17.742], [4.786, 10.757, 17.742], [3.191, 5.216, 17.76], [6.38, 5.216, 17.76], [1.597, 7.701, 17.987], [4.786, 7.701, 17.987], [3.191, 2.17, 17.951], [6.38, 2.17, 17.951], [1.597, 3.75, 18.795], [4.785, 3.75, 18.795], [3.191, 9.298, 18.803], [6.38, 9.298, 18.803], [1.598, 5.547, 19.499], [4.786, 5.548, 19.498], [3.192, 11.075, 19.498], [6.381, 11.075, 19.498], [1.598, 1.616, 20.329], [4.787, 1.617, 20.328], [3.192, 7.138, 20.332], [6.381, 7.138, 20.332], [1.598, 9.616, 20.547], [4.786, 9.617, 20.545], [3.192, 4.084, 20.543], [6.38, 4.084, 20.543], [1.598, 5.668, 21.379], [4.786, 5.67, 21.375], [3.192, 0.154, 21.391], [6.381, 0.155, 21.391], [1.598, 7.449, 22.076], [4.787, 7.459, 22.069], [3.193, 1.93, 22.08], [6.382, 1.93, 22.08]]}, "structure_relaxed_in_r2scan": {"lattice_angstrom": [[6.377, 0.0, 0.0], [0.0, 11.045, 0.0], [-3.187, 0.141, 36.839]], "species": ["Nb", "Nb", "Nb", "Nb", "Nb", "Nb", "Nb", "Nb", "B", "B", "B", "B", "B", "B", "B", "B", "Nb", "Nb", "Nb", "Nb", "Nb", "Nb", "Nb", "Nb", "N", "N", "B", "N", "N", "N", "N", "N", "N", "Ga", "Ga", "Ga", "Ga", "Ga", "Ga", "N", "Ga", "Ga", "N", "N", "N", "N", "N", "N", "N", "Ga", "Ga", "Ga", "Ga", "Ga", "Ga", "Ga", "Ga", "N", "N", "N", "N", "N", "N", "N", "N", "Ga", "Ga", "Ga", "Ga", "Ga", "Ga", "Ga", "Ga", "N", "N", "N", "N", "N", "N", "N", "N", "Ga", "Ga", "Ga", "Ga", "Ga", "Ga", "Ga", "Ga", "N", "N", "N", "N", "N", "N", "N", "N", "Ga", "Ga", "Ga", "Ga", "Ga", "Ga", "Ga", "Ga", "N", "N", "N", "N", "N", "N", "N", "N", "Ga", "Ga", "Ga", "Ga", "Ga", "Ga", "Ga", "Ga", "N", "N", "N", "N", "N", "N", "N", "N", "Ga", "Ga", "Ga", "Ga", "Ga", "Ga", "Ga", "Ga", "N", "N", "N", "N", "N", "N", "N", "N", "Ga", "Ga", "Ga", "Ga", "Ga", "Ga", "Ga", "Ga", "N", "N", "N", "N", "N", "N", "N", "N", "Nb", "Nb", "Nb", "Nb", "Nb", "Nb", "Nb", "Nb", "B", "B", "B", "B", "B", "B", "B", "B", "Nb", "Nb", "Nb", "Nb", "Nb", "Nb", "Nb", "Nb", "B", "B", "B", "B", "B", "B", "B", "B", "Nb", "Nb", "Nb", "Nb", "Nb", "Nb", "Nb", "Nb", "B", "B", "B", "B", "B", "B", "B", "B", "Nb", "Nb", "Nb", "Nb", "Nb", "Nb", "Nb", "Nb", "B", "B", "B", "B", "B", "B", "B", "B"], "cartesian_positions_angstrom": [[4.783, 3.294, -13.966], [1.595, 3.294, -13.974], [6.369, 8.822, -13.914], [3.197, 8.822, -13.914], [3.188, 5.753, -13.705], [0.001, 5.753, -13.705], [1.595, 0.257, -13.688], [4.783, 0.261, -13.691], [1.595, 7.383, -12.924], [4.783, 7.335, -12.928], [3.184, 1.832, -12.887], [0.005, 1.832, -12.887], [0.01, 3.645, -12.335], [3.18, 3.644, -12.334], [1.595, 9.148, -12.29], [4.783, 9.159, -12.207], [4.783, 5.137, -11.356], [1.595, 5.131, -11.365], [0.008, 10.743, -11.228], [3.181, 10.743, -11.228], [4.783, 2.253, -11.196], [1.595, 2.239, -11.201], [3.184, 7.649, -11.139], [0.005, 7.649, -11.139], [6.369, 3.713, -10.499], [3.196, 3.713, -10.502], [4.783, 9.201, -10.364], [1.594, 0.555, -10.031], [1.594, 6.709, -10.026], [4.783, 0.699, -10.009], [4.783, 6.579, -9.998], [6.107, 9.216, -9.777], [3.458, 9.216, -9.777], [1.594, 0.831, -8.14], [1.594, 6.504, -8.144], [4.783, 0.857, -8.113], [4.783, 6.49, -8.111], [6.359, 9.209, -7.935], [3.206, 9.209, -7.935], [1.594, 2.753, -7.624], [3.188, 3.703, -8.23], [0.0, 3.704, -8.233], [4.783, 2.771, -7.601], [3.179, 5.512, -7.53], [0.009, 5.512, -7.53], [-0.001, 0.025, -7.385], [3.19, 0.025, -7.385], [1.594, 8.297, -7.384], [4.783, 8.257, -7.32], [0.004, 5.512, -5.553], [1.594, 8.28, -5.461], [0.0, 0.02, -5.469], [1.594, 2.764, -5.584], [3.185, 5.512, -5.553], [4.782, 8.266, -5.427], [3.188, 0.02, -5.469], [4.783, 2.772, -5.575], [4.783, 6.407, -4.864], [6.379, 9.215, -4.836], [4.783, 0.952, -4.862], [6.38, 3.673, -4.911], [1.594, 6.425, -4.875], [3.186, 9.215, -4.836], [1.594, 0.95, -4.862], [3.185, 3.673, -4.911], [4.783, 6.443, -2.917], [6.377, 9.204, -2.917], [4.783, 0.92, -2.917], [6.377, 3.682, -2.917], [1.594, 6.443, -2.917], [3.188, 9.204, -2.917], [1.594, 0.92, -2.917], [3.188, 3.682, -2.917], [0.0, 5.522, -2.277], [1.594, 8.284, -2.277], [0.0, 0.0, -2.277], [1.594, 2.761, -2.277], [3.188, 5.522, -2.277], [4.783, 8.284, -2.277], [3.188, 0.0, -2.277], [4.783, 2.761, -2.277], [0.0, 5.522, -0.32], [1.594, 8.284, -0.32], [0.0, 0.0, -0.32], [1.594, 2.761, -0.32], [3.188, 5.522, -0.32], [4.783, 8.284, -0.32], [3.188, 0.0, -0.32], [4.783, 2.761, -0.32], [4.783, 6.443, 0.32], [6.377, 9.204, 0.32], [4.783, 0.92, 0.32], [6.377, 3.682, 0.32], [1.594, 6.443, 0.32], [3.188, 9.204, 0.32], [1.594, 0.92, 0.32], [3.188, 3.682, 0.32], [4.783, 6.443, 2.277], [6.377, 9.204, 2.277], [4.783, 0.92, 2.277], [6.377, 3.682, 2.277], [1.594, 6.443, 2.277], [3.188, 9.204, 2.277], [1.594, 0.92, 2.277], [3.188, 3.682, 2.277], [0.0, 5.522, 2.917], [1.594, 8.284, 2.917], [0.0, 0.0, 2.917], [1.594, 2.761, 2.917], [3.188, 5.522, 2.917], [4.783, 8.284, 2.917], [3.188, 0.0, 2.917], [4.783, 2.761, 2.917], [0.0, 5.532, 4.871], [1.594, 8.289, 4.87], [0.0, 0.011, 4.867], [1.594, 2.772, 4.865], [3.189, 5.532, 4.871], [4.783, 8.289, 4.87], [3.189, 0.011, 4.867], [4.783, 2.772, 4.865], [4.783, 6.448, 5.518], [6.377, 9.217, 5.498], [4.783, 0.936, 5.51], [6.377, 3.688, 5.512], [1.594, 6.448, 5.518], [3.189, 9.217, 5.498], [1.594, 0.936, 5.51], [3.189, 3.688, 5.512], [4.783, 0.946, 7.459], [1.595, 0.946, 7.458], [6.377, 3.701, 7.46], [3.189, 3.701, 7.46], [3.189, 9.214, 7.447], [6.377, 9.214, 7.447], [4.783, 6.446, 7.479], [1.595, 6.445, 7.479], [3.189, 0.024, 8.082], [0.0, 0.024, 8.082], [1.595, 8.297, 8.072], [4.783, 8.297, 8.074], [1.595, 2.79, 8.121], [4.783, 2.79, 8.123], [3.189, 5.518, 8.12], [0.0, 5.518, 8.12], [3.189, 11.041, 10.021], [0.0, 11.041, 10.021], [1.595, 8.326, 10.031], [4.783, 8.324, 10.034], [1.595, 2.762, 10.071], [4.783, 2.763, 10.074], [3.19, 5.493, 10.089], [0.0, 5.493, 10.089], [3.189, 9.233, 10.626], [0.001, 9.233, 10.626], [4.783, 6.446, 10.624], [1.595, 6.448, 10.62], [4.783, 0.961, 10.73], [1.595, 0.961, 10.728], [3.187, 3.665, 10.89], [0.002, 3.665, 10.89], [6.379, 1.28, 12.553], [3.19, 1.28, 12.553], [1.596, 6.812, 12.663], [4.784, 6.82, 12.671], [3.187, 9.327, 12.789], [6.382, 9.327, 12.789], [1.596, 3.928, 12.816], [4.785, 3.931, 12.821], [4.785, 10.914, 13.69], [1.596, 10.914, 13.694], [6.38, 5.431, 13.765], [3.19, 5.431, 13.765], [4.785, 1.673, 14.318], [1.596, 1.67, 14.319], [3.19, 7.21, 14.392], [0.002, 7.21, 14.392], [3.19, 3.26, 15.133], [6.379, 3.26, 15.133], [1.596, 8.79, 15.188], [4.785, 8.79, 15.188], [3.19, 0.229, 15.372], [6.379, 0.229, 15.372], [1.596, 5.738, 15.441], [4.785, 5.737, 15.441], [1.596, 1.817, 16.204], [4.785, 1.816, 16.202], [3.19, 7.345, 16.255], [6.379, 7.345, 16.255], [1.596, 3.58, 16.91], [4.785, 3.582, 16.909], [3.19, 9.106, 16.942], [6.379, 9.106, 16.942], [1.596, 10.687, 17.756], [4.785, 10.686, 17.755], [3.191, 5.15, 17.769], [6.378, 5.15, 17.769], [1.596, 7.642, 17.985], [4.785, 7.642, 17.985], [3.19, 2.115, 17.952], [6.379, 2.115, 17.952], [1.596, 3.681, 18.797], [4.785, 3.68, 18.79], [3.191, 9.225, 18.812], [6.378, 9.225, 18.812], [1.596, 5.489, 19.496], [4.785, 5.493, 19.499], [3.191, 11.004, 19.501], [6.379, 11.004, 19.501], [1.596, 1.541, 20.335], [4.785, 1.538, 20.33], [3.19, 7.058, 20.339], [6.379, 7.058, 20.339], [1.596, 9.545, 20.551], [4.785, 9.544, 20.554], [3.191, 4.018, 20.522], [6.379, 4.018, 20.522], [1.596, 5.585, 21.374], [4.785, 5.593, 21.37], [3.19, 0.077, 21.39], [6.379, 0.077, 21.39], [1.596, 7.366, 22.077], [4.785, 7.375, 22.067], [3.192, 1.841, 22.066], [6.378, 1.841, 22.066]]}}], "notes_on_the_results": {"notes": ["in cell 1 the two interfaces together hold much more N than the semiconductor's formula gives, as the search could add and remove atoms; a real contact with less N to draw on could have another barrier", "at electron barriers under 0.29 eV the Fermi level is inside r²SCAN's own conduction band, whose electrons may hold the barrier up", "the search could add or remove atoms at the chemical potentials given, as if from a reservoir, and the interface energy includes what that gained; had the two crystals been their only source, with pure elements left over, the same cells would give 2.58 J/m², or less if those elements reacted in turn"]}, "run_times": ["structure search with the learned potential PET-MAD, 3 runs (186 to 225 atoms): 1,054 to 1,171 s each on 16 vCPUs (AMD EPYC).", "r²SCAN relaxation in our DFT code (225 atoms): 335 s on 16 vCPUs (AMD EPYC).", "r²SCAN single point in our DFT code (225 atoms): 1,015 s on 16 vCPUs (AMD EPYC)."]}